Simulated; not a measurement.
{"formula": "MgAlBO4", "space_group": "Pnma", "property": "Seebeck coefficient against doping and temperature", "of": {"carriers": "holes"}, "method": {"name": "Boltzmann equation at a constant relaxation time, on HSE06's bands with spin–orbit coupling, as our own script fitted them to its levels and r²SCAN's", "program": "The DFT code and BoltzTraP2 26.3.1", "known_error": "In our only tests with gaps over 1 eV in r²SCAN, on three oxides and TiCoSb, whose gaps reach 2.2 eV, it fell short of all 14 measured coefficients, typically by a third. Our checks add no k-points between the lines that a note describes, so a value can occasionally be off by several times what they show, above all where many bands cross near an edge, as in a supercell."}, "notes": ["Each mass is that of one parabolic band with as many holes and the same conductivity or Seebeck coefficient.", "The values without an axis are for grains of all orientations side by side.", "While one sign of carrier conducts, the coefficient depends on how the relaxation time changes with energy, and not on its length. The second set of values has scattering in proportion to the density of states, which in doped crystals missed measurements by more, nearly always falling short, and sometimes had the wrong sign.", "Doping only moves the Fermi level in the static crystal's bands, which is crude at 10²¹ per cm³. Phonon drag and polarons are left out, and whether the crystal can be so doped or so heated isn't calculated.", "The remaining notes are on the crystal's structure and ground state.", "The gap in r²SCAN is typically 20 to 30% too narrow, by our tests."], "caution": "Some of these results are doubtful; see the notes after them.", "values": {"net_doping_per_cm3": [1e+18, 1e+19, 1e+20, 1e+21], "seebeck_coefficient_microvolt_per_K": {"300 K": [715, 516, 320, 138], "600 K": [793, 595, 397, 203], "900 K": [838, 640, 442, 246]}, "seebeck_coefficient_with_scattering_by_density_of_states_microvolt_per_K": {"300 K": [671, 473, 276, 93], "600 K": [745, 547, 349, 155], "900 K": [792, 593, 395, 199]}, "seebeck_coefficient_by_axis_microvolt_per_K": {"a": {"300 K": [790, 591, 394, 198], "600 K": [847, 648, 449, 249], "900 K": [877, 679, 480, 281]}, "b": {"300 K": [718, 520, 324, 144], "600 K": [801, 603, 405, 212], "900 K": [843, 645, 446, 250]}, "c": {"300 K": [700, 501, 304, 117], "600 K": [768, 570, 371, 176], "900 K": [815, 617, 419, 223]}}, "conductivity_over_relaxation_time_1e18_per_ohm_m_s": {"300 K": [0.0094, 0.094, 0.93, 8.7], "600 K": [0.0073, 0.073, 0.72, 6.7], "900 K": [0.0055, 0.055, 0.55, 5.2]}, "conductivity_over_relaxation_time_by_axis_1e18_per_ohm_m_s": {"a": {"300 K": [0.0026, 0.026, 0.27, 3.5], "600 K": [0.0035, 0.035, 0.35, 3.6], "900 K": [0.0033, 0.033, 0.33, 3.2]}, "b": {"300 K": [0.01, 0.1, 1.0, 9.6], "600 K": [0.0084, 0.084, 0.83, 7.9], "900 K": [0.0066, 0.066, 0.65, 6.2]}, "c": {"300 K": [0.015, 0.15, 1.5, 13], "600 K": [0.01, 0.1, 0.99, 8.7], "900 K": [0.0068, 0.067, 0.67, 6.1]}}, "fermi_level_below_the_valence_band_top_eV": {"300 K": [-0.16, -0.1, -0.03, 0.05], "600 K": [-0.37, -0.25, -0.13, 0.0], "900 K": [-0.6, -0.43, -0.25, -0.06]}, "conductivity_mass_in_electron_masses": {"300 K": [3.0, 3.0, 3.0, 3.3], "600 K": [3.9, 3.9, 3.9, 4.2], "900 K": [5.1, 5.1, 5.1, 5.5]}, "seebeck_mass_in_electron_masses": {"300 K": [5.6, 5.6, 5.5, 5.4], "600 K": [5.1, 5.1, 5.1, 4.9], "900 K": [4.8, 4.8, 4.8, 4.7]}, "highest_power_factor_over_relaxation_time_1e10_W_per_m_K2_s": {"300 K": 17, "600 K": 28, "900 K": 31}, "doping_at_that_power_factor_per_cm3": {"300 K": 8e+20, "600 K": 1e+21, "900 K": 1e+21}, "seebeck_coefficient_at_that_power_factor_microvolt_per_K": {"300 K": 154, "600 K": 203, "900 K": 246}, "gap_of_these_bands_eV": 8.25}, "structure": {"cell": {"a": 9.867, "b": 5.673, "c": 4.325}, "sites": [["Mg", "4c", 0.2243, 0.25, 0.4858], ["Al", "4a", 0, 0, 0], ["B", "4c", 0.4128, 0.25, 0.9086], ["O", "4c", 0.056, 0.25, 0.756], ["O", "4c", 0.4193, 0.25, 0.2404], ["O", "8d", 0.1489, 0.5387, 0.2649]], "relaxed_in": "r²SCAN", "starting_structure": "a measured one from the Crystallography Open Database"}, "ground_state": {"method": "r²SCAN", "program": "dft", "energy_above_hull_meV_per_atom": 0, "magnetic_order": "none"}, "notes_on_the_results": {"notes": ["The bands are r²SCAN's, corrected by a fit to HSE06's own levels at 38 k-points. Near the edges the fit misses a point that is left out of it by about 3 meV, on average.", "The bands have a gap of 8.25 eV, against a gap of 7.16 eV in r²SCAN with spin–orbit coupling.", "Within 0.3 eV of their top, the valence bands have maxima at the zone-boundary point k = (0.5, 0, 0.5) (one valley, shared by 2 bands), at a point near k = (0, 0.25, 0) (2 valleys, 0.04 eV lower), at a point near k = (0, 0, 0.36) (2 valleys, 0.21 eV lower) and at a point near k = (0.5, 0.5, 0.42) (2 valleys, 0.30 eV lower). Here k is in the reciprocal axes of the conventional cell. Valleys with a barrier of under 15 meV between them count as one. Where two bands cross, the interpolation can make the crossing look like a valley.", "The sums count the calculated bands' states within 1.2 eV of the band edges, with BoltzTraP2's limit on the Fermi function's argument (fd._FD_XMAX) set to 60. For the second set, our script finds the mean squared velocity at each energy in bins of 0.005 meV, on up to eight randomly shifted k-meshes.", "BoltzTraP2 interpolated the bands from 440 k-points that symmetry leaves distinct, and misses further points near the edges by about 1 meV. The crystal's lattice planes lie up to 9.9 Å apart, so each k-point near a band edge was put on a line of 12 across the zone, at right angles to those planes. As a check, the sums were repeated with lines of half as many, and with a Fourier series that is smoother from one line to the next, each time with other random shifts. That changes the given tables of Seebeck coefficients and conductivities by 3% or less, with a coefficient's size taken as at least 86 μV/K and at most 500.", "The highest power factor is sought among the dopings of 10¹⁷ to 10²¹ per cm³ that give the coefficient the carriers' own sign, and leave the Fermi level within 0.5 eV of the gap. At 600 and 900 K it is still rising at one of those limits."]}, "run_times": {"this_property": ["r²SCAN+SOC single point with band energies, 5 runs (28 atoms, 40 k-points): from 14 s (bands at 8 k-points) to 32 s (bands at 94 k-points) on 16 vCPUs (AMD EPYC), summing to 1.9 min.", "Gaussian-process model of a hybrid's correction to the bands, 3 runs: 1 to 2 s each on 4 vCPUs, summing to 4 s.", "HSE06+SOC single point with band energies, 3 runs (28 atoms, 18 k-points, light settings): from 78 s (bands at 9 k-points) to 94 s (bands at 12 k-points) on 16 vCPUs (AMD EPYC), summing to 4.3 min.", "r²SCAN+SOC single point with band energies, 3 runs (28 atoms, 40 k-points, bands at 96 k-points): 47 to 96 s each on 16 vCPUs (Intel Xeon), summing to 3.9 min.", "BoltzTraP2, band interpolation and Boltzmann transport, 3 runs (28 atoms, 18 bands): from 35 s (440 irreducible k-points) to 41 s (282 irreducible k-points) on 4 vCPUs (AMD EPYC), summing to 1.9 min.", "BoltzTraP2, band interpolation and search for valleys (28 atoms, 18 bands, 158 irreducible k-points): 3 s on 4 vCPUs (AMD EPYC).", "Together these used 2.8 vCPU-hours."]}}